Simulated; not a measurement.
{"formula": "Dy6Mn23", "space_group": "Fm-3m", "property": "magnetic moments under pressure", "method": {"name": "r²SCAN, from cells of slightly less and more volume with the shape and atoms relaxed, at 0 K", "program": "our DFT code", "known_error": "In our tests of r²SCAN on three strongly magnetic metals, the net moment's fall with pressure was within 12% of the measured one in two of them, but three times too small in YFe₂, and in 29 crystals whose d ln m/d ln V was 1 or more, another meta-GGA found no magnetic order in half, and typically differed by a factor of two in the rest; none of those tests used our PAW files with 4f in the core."}, "notes": ["r²SCAN can give V, Cr or Mn moments that are too large, or that the real metal lacks, and may then make it far too soft. In one test, on ten metals in which a third or more of the atoms were of those elements and had at least 1 μB, three bulk moduli were 24 to 43% below the measured ones, and the rest within 18%.", "The remaining notes are on the crystal's structure and ground state.", "Dy is calculated as trivalent, with its 4f electrons held in the core, so their moment and levels are left out. Its PAW file is pslibrary's, regenerated with an added f projector that was set by agreement with VASP.", "r²SCAN can give a metal moments that are too large, or that the real one lacks, and can choose the wrong order.", "r²SCAN's large moments on Mn made several metals' volumes over 5% too large in our tests."], "structure": {"cell": {"a": 12.717}, "sites": [["Dy", "24e", 0.2958, 0, 0], ["Mn", "4a", 0, 0, 0], ["Mn", "24d", 0, 0.25, 0.25], ["Mn", "32f", 0.1198, 0.1198, 0.1198], ["Mn", "32f", 0.3223, 0.3223, 0.3223]], "relaxed_in": "r²SCAN", "starting_structure": "a calculated one from the Materials Project"}, "values": {"log_moment_slope_with_log_volume": 0.61, "hydrostatic_bulk_modulus_GPa": 68.1}, "ground_state": {"method": "r²SCAN", "program": "our DFT code", "energy_above_hull_meV_per_atom": 0, "magnetic_order_without_4f_moments": "ferrimagnetic"}, "notes_on_the_results": {"notes": ["With 2% less and more volume (steps of 0.02 in ln V), and the shape and atoms relaxed, in the same magnetic order, the pressure changes by +1.41 and −1.31 GPa, which is a bulk modulus of 68.1 GPa.", "The integral of the spin density's size, which is 3.20 μB per atom, changes by −1.26% when squeezed and by +1.20% when stretched, so d ln m/d ln V is 0.61. The net moment changes by −0.019 and +0.007 μB per formula unit."]}, "run_times": {"this_property": ["Our DFT code, r²SCAN relaxation in a fixed cell, 3 runs (29 atoms, 6×6×6 k-mesh, spin-polarised): from 67 s to 3.0 min (both of those: 3 steps) on 16 vCPUs, summing to 6.3 min."]}}